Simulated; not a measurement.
{"formula": "TiGeO3", "space_group": "R-3", "property": "refractive index and optical absorption", "method": {"name": "r²SCAN+U+rVV10 by independent particles, moved to HSE06's gap, without excitons, local fields, phonons or spin–orbit coupling", "program": "dft", "known_error": "In our tests on 54 crystals with direct gaps over 1.2 eV, it missed the refractive index measured below the gap by 3% on average, while Abbe numbers were about a quarter too high, and absorption near the edge was often only half the measured."}, "notes": ["Local fields would lower the index and the absorption most for light polarised perpendicular to its layers. In our tests on four layered semiconductors, that index less the one within the layers was 0.2 to 0.6 too high, so a large birefringence may be half the real one, and a small one many times too small or of the wrong sign.", "The onsets share the error of HSE06's gap. In our tests on 31 oxides and halides of Zn, Cd, Ga, In, Ge, Sn or Sb, HSE06's gap was nearly always narrower than the measured one, by 0.55 eV on average.", "The remaining notes are on the crystal's structure and ground state.", "In our tests on oxides, the gap in r²SCAN with a U missed measured ones by 0.5 eV on average, and was about as often too wide as too narrow."], "values": {"refractive_index_at_long_wavelengths": 2.32, "electronic_permittivity": 5.37, "refractive_index_at_589_nm": 2.53, "refractive_index_at_589_nm_by_polarisation": {"across c": 2.61, "along c": 2.37}, "birefringence_at_long_wavelengths": 0.17, "birefringence_at_589_nm": 0.236, "abbe_number": null, "onset_of_direct_absorption_at_1_per_μm_eV": 2.32, "onset_above_band_gap_eV": 0.48, "onset_of_direct_absorption_at_10_per_μm_eV": 3.01, "direct_absorption_at_589_nm_per_μm": 0, "efficiency_of_an_ideal_solar_cell_0.5_μm_thick_by_direct_absorption_percent": 11.7}, "structure": {"cell": {"a": 4.975, "c": 19.351}, "sites": [["Ti", "6c", 0, 0, 0.1708], ["Ge", "6c", 0, 0, 0.3949], ["O", "18f", 0.0019, 0.34, 0.5547]], "relaxed_in": "r²SCAN+U+rVV10 (U = 1.4 eV on Ti)", "starting_structure": "a calculated one from the Materials Project"}, "ground_state": {"method": "r²SCAN+U+rVV10", "program": "dft", "energy_above_hull_meV_per_atom": 119, "magnetic_order": "none"}, "notes_on_the_results": {"notes": ["Every transition is moved up by 0.64 eV, which makes the least direct gap 2.30 eV, as in HSE06. The band gap in HSE06 is 1.84 eV, and without phonons nothing is absorbed between the two.", "The transition across r²SCAN+U+rVV10's least direct gap, at Γ, is weak: its Kane energy 2|p|²/m is 0.81 eV, as a mean over polarisations (1.2 across c and 0.00 along c). That is summed over the 2 transitions within about 0.03 eV of the lowest. The first transition at that point whose mean Kane energy is 1 eV or more lies 2.47 eV higher.", "Some polarisation reaches 1 per μm at 2.31 eV, and at 2.77 eV all of them do, a spread of 0.46 eV. By axis, it is first reached at 2.31 eV across c and 2.77 eV along c.", "Up to 9 eV, the mean ε₂, smoothed by 0.1 eV, has peaks of 4.4 at 3.5 eV, 6.5 at 4.9 eV, 6.1 at 5.4 eV and 5.9 at 7.9 eV.", "The mean index rises by 0.2091 from 656 to 486 nm, for an Abbe number of 7.3, which doesn't count, since the crystal absorbs at or near those wavelengths.", "Sunlight (AM1.5G) offers 18.6 mA/cm² above the band gap of 1.84 eV, of which a film 500 nm thick on a mirror, with no reflection at its front, absorbs 8.4 by direct transitions. With only the radiative loss of a perfect absorber with that gap, a film's efficiency would be 11.7%. With so indirect a gap a real film also absorbs with a phonon's help, as silicon does, and could be far more efficient."]}, "run_times": {"this_property": ["HSE06 single point with band energies (10 atoms, 128 k-points, bands at 1 k-point): 43 s on 16 vCPUs (Intel Xeon).", "r²SCAN+U+rVV10 single point with independent-particle optics (10 atoms, 320 k-points, 85 bands, k·p interpolation between the k-points): 43 s on 4 vCPUs (AMD EPYC).", "r²SCAN+U+rVV10 single point with independent-particle optics (10 atoms, 320 k-points, 1 k-point for the optics, 25 empty bands): 26 s on 4 vCPUs (AMD EPYC).", "Together these used 16 vCPU-minutes."]}}